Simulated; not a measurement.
{"material": "amorphous PTaO₅ on monolayer WSe₂", "family": "amorphous insulators on monolayer channels", "design": {"channel": "WSe2", "host": "P", "guest": "Ta", "share": 0.5, "nitrogen": 0}, "what": "one periodic stack of amorphous PTaO₅ and monolayer WSe₂, with two interfaces", "formula": "Ta18W12H8O94P18Se24", "method": "A stack is periodic, with one perfect trigonal prismatic sheet of 12 formula units between the two faces of a film of the insulator. The film was melted and quenched alone by the learned potential PET-MAD, with every mass set to 25 u, and four hydrogens on each face, which extra anions balance (two H₂O in an oxide). Restraints kept it within 21 Å, the anions apart, and each hydrogen on an anion near its face. That potential, with D3's dispersion, laid the sheet on the film and set the stack's height. Then r²SCAN+rVV10 relaxed its atoms for up to about eight steps at Γ, and r²SCAN at one other k-point lined up the sheet and the film's middle by the potentials at their atoms. The insulator's edges are medians over 6 cells of the glass alone, which PET-MAD quenched and r²SCAN relaxed. They are from PBE0 with 1/ε∞ of exact exchange, in one snapshot of PET-MAD's zero-point and 300 K vibrations. The sheet is cut from the 2H crystal, as r²SCAN+rVV10 relaxes that. Its edges are the free sheet's in HSE06, each moved as spin–orbit coupling moves r²SCAN's. The code is our DFT code, but for the crystal, the spin–orbit shifts and the glass's ε∞, which are VASP's.", "check_against_measurements": {"summary": "This method failed its check, against 20 barriers for holes by photoemission on MoS₂ and WS₂ of one or more layers. A change of insulator was 1.31 eV off (root mean square), where 0.5 was allowed and predicting no change gives 1.28. The values were 1.0 eV off, and the worst, one each of TiO₂ and ZnO, 2.5 eV. Three changes of channel on silica were 0.95 eV off, against 0.57. Six conduction edges by internal photoemission were from 0.4 eV too low to 1.4 eV too high. These figures are from before hydrogen was tethered to the anions in the melt. The channel's gap, which the barrier for electrons subtracts, is unchecked, as are the density, the permittivity and the bonds.", "properties": {}}, "caveats": ["The barriers rest on the dipoles of the film's faces, which the potential and the assumed amount of hydrogen set, and the standard errors leave that out. The potential feels no long-range field, and nothing keeps a film unpolarised. So a stack's barriers are for the film's middle, between faces whose own can differ by 2 eV. An insulator that is grown on a sheet may meet it quite differently, and its screening of the sheet's gap isn't included.", "A stack has a gap if r²SCAN gives it over 0.3 eV at its one k-point. The others are averaged in, and the mean is unsound if they are the majority.", "By our own rule, a cell is partly crystallised if its cations' strongest Bragg peak is over half a perfect crystal's. Glassy ones have 0.15 to 0.4 of it, and some lie between.", "The hybrid's gaps of these glasses can miss those of real films by about 2 eV either way. Silica's is 9.9 eV against a measured 8.9 (Afanas'ev and Stesmans, 2000).", "The quick quench leaves defects in some films, such as molecules of water, or silicon with under four anions."], "this_stack": {"electron_barrier_ev": -0.155, "hole_barrier_ev": 4.798, "r2scan_gap_at_one_k_point_ev": 0.751}, "mean_of_all_stacks": {"electron_barrier_ev": 0.126, "hole_barrier_ev": 4.515, "percent_with_a_gap": 87.5}, "partly_crystallised": false, "strongest_bragg_peak_of_the_cations": 0.187, "closest_pair_across_without_hydrogen": {"atoms": "Se–O", "angstrom": 2.91}, "hydrogens_on_no_anion": 0, "quench_ps": 15.3, "structure_from_learned_potential": {"lattice_angstrom": [[11.424, 0.0, 0.0], [-5.712, 9.894, 0.0], [0.0, 0.0, 25.964]], "sites_fractional": [["W", 0.1838, 0.701, 0.0671], ["Se", 0.8523, 0.3683, 0.0021], ["Se", 0.8495, 0.367, 0.1299], ["W", 0.3499, 0.0332, 0.0653], ["Se", 0.0184, 0.7022, 0.0027], ["Se", 0.0166, 0.7006, 0.131], ["W", 0.1827, 0.1993, 0.0662], ["Se", 0.8511, 0.8673, 0.0023], ["Se", 0.85, 0.8665, 0.1307], ["W", 0.3499, 0.5337, 0.0663], ["Se", 0.0161, 0.1999, 0.0027], ["Se", 0.017, 0.2005, 0.1305], ["W", 0.5169, 0.8668, 0.0661], ["Se", 0.1839, 0.5357, 0.0034], ["Se", 0.1841, 0.534, 0.1309], ["W", 0.5176, 0.3688, 0.0644], ["Se", 0.1822, 0.0329, 0.0019], ["Se", 0.1856, 0.0342, 0.1303], ["W", 0.6844, 0.7005, 0.0662], ["Se", 0.3478, 0.3667, 0.0016], ["Se", 0.3512, 0.3662, 0.1295], ["W", 0.8501, 0.033, 0.0666], ["Se", 0.5172, 0.6998, 0.0022], ["Se", 0.517, 0.7003, 0.1301], ["W", 0.6843, 0.2005, 0.0651], ["Se", 0.3498, 0.8655, 0.0019], ["Se", 0.3512, 0.8688, 0.13], ["W", 0.851, 0.5351, 0.0661], ["Se", 0.5171, 0.2002, 0.0006], ["Se", 0.5181, 0.2027, 0.1269], ["W", 0.0172, 0.8674, 0.0668], ["Se", 0.6857, 0.5358, 0.0013], ["Se", 0.6826, 0.5324, 0.1298], ["W", 0.0179, 0.3677, 0.0666], ["Se", 0.6843, 0.0326, 0.0018], ["Se", 0.6825, 0.0345, 0.1299], ["O", 0.7649, 0.2911, 0.8768], ["O", 0.2889, 0.5133, 0.5006], ["O", 0.5513, 0.6581, 0.6604], ["Ta", 0.7247, 0.1098, 0.4382], ["O", 0.5353, 0.7719, 0.8248], ["Ta", 0.2434, 0.9592, 0.8112], ["O", 0.4881, 0.0079, 0.6688], ["O", 0.0491, 0.1422, 0.2637], ["Ta", 0.1083, 0.3376, 0.6405], ["Ta", 0.8533, 0.6126, 0.5781], ["Ta", 0.4374, 0.5019, 0.7054], ["O", 0.3369, 0.4802, 0.369], ["O", 0.2898, 0.4263, 0.6594], ["O", 0.5323, 0.595, 0.5177], ["P", 0.2255, 0.3367, 0.3872], ["Ta", 0.3693, 0.7253, 0.7943], ["O", 0.949, 0.5587, 0.8915], ["O", 0.3132, 0.9311, 0.5983], ["P", 0.2765, 0.264, 0.7987], ["O", 0.4349, 0.8259, 0.5182], ["O", 0.68, 0.4098, 0.5979], ["O", 0.3847, 0.0264, 0.7555], ["O", 0.9712, 0.6045, 0.4258], ["Ta", 0.4134, 0.426, 0.4897], ["Ta", 0.5531, 0.5722, 0.3623], ["O", 0.4488, 0.3874, 0.8287], ["O", 0.9906, 0.9733, 0.3555], ["O", 0.8894, 0.7452, 0.7084], ["Ta", 0.7288, 0.9133, 0.8167], ["O", 0.8807, 0.0853, 0.7768], ["O", 0.922, 0.3237, 0.6503], ["O", 0.8004, 0.3579, 0.7628], ["O", 0.4669, 0.1884, 0.6107], ["P", 0.0888, 0.5626, 0.2915], ["Ta", 0.0416, 0.6984, 0.7357], ["O", 0.7843, 0.8523, 0.6519], ["O", 0.0506, 0.2394, 0.7088], ["O", 0.5034, 0.6949, 0.3303], ["O", 0.2441, 0.0057, 0.3489], ["O", 0.7363, 0.7277, 0.37], ["O", 0.3303, 0.3257, 0.7457], ["O", 0.6235, 0.1896, 0.4817], ["P", 0.4831, 0.1704, 0.479], ["P", 0.8424, 0.846, 0.7067], ["O", 0.5054, 0.3925, 0.6629], ["O", 0.2922, 0.3089, 0.548], ["P", 0.6594, 0.7395, 0.6194], ["O", 0.8571, 0.2953, 0.4269], ["O", 0.2379, 0.6228, 0.3094], ["O", 0.2007, 0.6468, 0.55], ["O", 0.9576, 0.6132, 0.7942], ["O", 0.0597, 0.444, 0.2526], ["O", 0.4343, 0.1593, 0.4223], ["O", 0.0691, 0.9029, 0.264], ["O", 0.5668, 0.4713, 0.3147], ["O", 0.2669, 0.3119, 0.4406], ["P", 0.4416, 0.1686, 0.2529], ["P", 0.0033, 0.1194, 0.7446], ["O", 0.3064, 0.1618, 0.2647], ["O", 0.1189, 0.4015, 0.5702], ["O", 0.9694, 0.9934, 0.7088], ["O", 0.3012, 0.1539, 0.8237], ["O", 0.8148, 0.0234, 0.4066], ["O", 0.546, 0.3174, 0.2383], ["O", 0.1996, 0.6982, 0.745], ["O", 0.826, 0.8668, 0.8535], ["P", 0.5781, 0.4314, 0.7982], ["O", 0.5239, 0.4834, 0.4285], ["O", 0.7403, 0.8304, 0.7468], ["O", 0.4906, 0.731, 0.4315], ["O", 0.2113, 0.2323, 0.349], ["O", 0.4343, 0.0664, 0.2164], ["P", 0.1672, 0.1687, 0.5564], ["Ta", 0.0204, 0.4586, 0.4125], ["O", 0.1153, 0.8813, 0.76], ["O", 0.3696, 0.8584, 0.3661], ["O", 0.1422, 0.7881, 0.4847], ["O", 0.4851, 0.8767, 0.7474], ["O", 0.2593, 0.0553, 0.6705], ["O", 0.8914, 0.6484, 0.507], ["Ta", 0.4147, 0.042, 0.3651], ["O", 0.2095, 0.3364, 0.8279], ["O", 0.7073, 0.0353, 0.8572], ["O", 0.6546, 0.2951, 0.6809], ["P", 0.3124, 0.0595, 0.6194], ["O", 0.9829, 0.7574, 0.6053], ["O", 0.0192, 0.4001, 0.8237], ["O", 0.122, 0.1361, 0.778], ["O", 0.0003, 0.4884, 0.3403], ["O", 0.94, 0.5051, 0.5927], ["O", 0.7038, 0.4744, 0.8301], ["O", 0.4788, 0.2918, 0.5019], ["O", 0.5918, 0.5279, 0.7549], ["O", 0.2074, 0.6003, 0.4132], ["O", 0.2555, 0.5725, 0.8399], ["O", 0.1244, 0.388, 0.908], ["P", 0.9813, 0.478, 0.6455], ["O", 0.112, 0.8975, 0.865], ["Ta", 0.8559, 0.8811, 0.4051], ["Ta", 0.3601, 0.69, 0.3695], ["O", 0.6235, 0.808, 0.5789], ["O", 0.0713, 0.102, 0.5147], ["Ta", 0.874, 0.4444, 0.8346], ["O", 0.1009, 0.1828, 0.6083], ["O", 0.9379, 0.5482, 0.6856], ["O", 0.5952, 0.0654, 0.3897], ["O", 0.0928, 0.3385, 0.3932], ["O", 0.3807, 0.5964, 0.7461], ["O", 0.7509, 0.8116, 0.4705], ["O", 0.1322, 0.5284, 0.6531], ["O", 0.9799, 0.8274, 0.4381], ["O", 0.3151, 0.8473, 0.8293], ["O", 0.5571, 0.2955, 0.7679], ["Ta", 0.5858, 0.7849, 0.4946], ["P", 0.1499, 0.425, 0.8539], ["P", 0.1682, 0.5084, 0.5264], ["O", 0.2308, 0.0772, 0.5742], ["O", 0.6742, 0.9834, 0.4919], ["Ta", 0.2941, 0.8448, 0.5326], ["Ta", 0.1301, 0.0579, 0.3035], ["O", 0.7086, 0.648, 0.5974], ["O", 0.4979, 0.1478, 0.3068], ["P", 0.9975, 0.7177, 0.4625], ["P", 0.4825, 0.9988, 0.7246], ["P", 0.5729, 0.3262, 0.6359], ["O", 0.3792, 0.0314, 0.5029], ["O", 0.058, 0.6602, 0.2672], ["O", 0.6284, 0.1245, 0.7472], ["O", 0.0489, 0.4629, 0.4899], ["P", 0.6638, 0.2719, 0.7393], ["H", 0.9949, 0.1018, 0.2335], ["H", 0.5571, 0.3832, 0.2667], ["H", 0.0646, 0.8142, 0.265], ["H", 0.0709, 0.3715, 0.2666], ["H", 0.9997, 0.6565, 0.8896], ["H", 0.0251, 0.8942, 0.8667], ["H", 0.7304, 0.1283, 0.8634], ["H", 0.7487, 0.2918, 0.9134]]}, "structure_after_r2scan": {"lattice_angstrom": [[11.424, 0.0, 0.0], [-5.712, 9.894, 0.0], [0.0, 0.0, 25.964]], "sites_fractional": [["W", 0.1249, 0.7213, 0.0605], ["Se", 0.7903, 0.3854, 0.9966], ["Se", 0.7903, 0.3871, 0.1244], ["W", 0.2908, 0.0539, 0.06], ["Se", 0.9589, 0.7213, 0.9957], ["Se", 0.9573, 0.721, 0.1243], ["W", 0.1245, 0.2209, 0.0601], ["Se", 0.7906, 0.8878, 0.9958], ["Se", 0.7914, 0.8872, 0.1245], ["W", 0.2911, 0.5541, 0.0605], ["Se", 0.9565, 0.2195, 0.9962], ["Se", 0.9579, 0.2202, 0.1249], ["W", 0.4577, 0.8876, 0.0605], ["Se", 0.125, 0.5551, 0.9968], ["Se", 0.1246, 0.5547, 0.125], ["W", 0.4586, 0.3884, 0.0598], ["Se", 0.1246, 0.055, 0.9956], ["Se", 0.1244, 0.0538, 0.1244], ["W", 0.6246, 0.7207, 0.0601], ["Se", 0.2923, 0.3879, 0.9963], ["Se", 0.2915, 0.3873, 0.1247], ["W", 0.7905, 0.0538, 0.0604], ["Se", 0.4573, 0.7205, 0.996], ["Se", 0.458, 0.7209, 0.1248], ["W", 0.6228, 0.2191, 0.0604], ["Se", 0.2918, 0.8875, 0.9959], ["Se", 0.2908, 0.8877, 0.1248], ["W", 0.7906, 0.5543, 0.0599], ["Se", 0.4576, 0.2206, 0.9954], ["Se", 0.4565, 0.2216, 0.1235], ["W", 0.9578, 0.888, 0.0598], ["Se", 0.6245, 0.5548, 0.9953], ["Se", 0.6248, 0.5541, 0.1245], ["W", 0.9584, 0.3871, 0.0605], ["Se", 0.6241, 0.0534, 0.9958], ["Se", 0.6244, 0.0538, 0.1248], ["O", 0.7759, 0.2841, 0.873], ["O", 0.3071, 0.5079, 0.503], ["O", 0.5681, 0.6505, 0.6605], ["Ta", 0.7414, 0.1028, 0.4405], ["O", 0.549, 0.7646, 0.8262], ["Ta", 0.2553, 0.9558, 0.8142], ["O", 0.5006, 0.0047, 0.6714], ["O", 0.0698, 0.1366, 0.2647], ["Ta", 0.1211, 0.3295, 0.6418], ["Ta", 0.872, 0.6071, 0.5793], ["Ta", 0.45, 0.4987, 0.7068], ["O", 0.3539, 0.4729, 0.3708], ["O", 0.3025, 0.422, 0.6606], ["O", 0.5498, 0.5873, 0.5208], ["P", 0.2434, 0.3293, 0.3891], ["Ta", 0.3845, 0.7241, 0.7963], ["O", 0.9544, 0.5549, 0.8915], ["O", 0.3308, 0.9252, 0.5995], ["P", 0.2947, 0.2658, 0.8025], ["O", 0.4483, 0.8171, 0.5167], ["O", 0.6921, 0.4068, 0.5999], ["O", 0.3979, 0.0235, 0.7578], ["O", 0.986, 0.5959, 0.427], ["Ta", 0.4314, 0.419, 0.4919], ["Ta", 0.5714, 0.5679, 0.3646], ["O", 0.4628, 0.385, 0.83], ["O", 0.009, 0.9676, 0.3559], ["O", 0.904, 0.7417, 0.7078], ["Ta", 0.7412, 0.9099, 0.8179], ["O", 0.8924, 0.0805, 0.7771], ["O", 0.9366, 0.3173, 0.6524], ["O", 0.8156, 0.3565, 0.7634], ["O", 0.4823, 0.183, 0.612], ["P", 0.1021, 0.5523, 0.2927], ["Ta", 0.0591, 0.6974, 0.7349], ["O", 0.7975, 0.8519, 0.6543], ["O", 0.0652, 0.2339, 0.7103], ["O", 0.5183, 0.6861, 0.3309], ["O", 0.2638, 0.002, 0.3508], ["O", 0.7543, 0.7246, 0.3708], ["O", 0.3403, 0.327, 0.7486], ["O", 0.6397, 0.1816, 0.4844], ["P", 0.4996, 0.163, 0.4797], ["P", 0.8577, 0.8431, 0.7083], ["O", 0.5148, 0.3826, 0.6655], ["O", 0.3089, 0.3016, 0.5506], ["P", 0.677, 0.7365, 0.6206], ["O", 0.8749, 0.2882, 0.4298], ["O", 0.2519, 0.6155, 0.3108], ["O", 0.2176, 0.6403, 0.553], ["O", 0.9706, 0.609, 0.7914], ["O", 0.0747, 0.4344, 0.2544], ["O", 0.4547, 0.1543, 0.4229], ["O", 0.0918, 0.8947, 0.2671], ["O", 0.5869, 0.4642, 0.3193], ["O", 0.285, 0.3064, 0.443], ["P", 0.4635, 0.1645, 0.2518], ["P", 0.0184, 0.1157, 0.7469], ["O", 0.3271, 0.1551, 0.2656], ["O", 0.1341, 0.3934, 0.5714], ["O", 0.9856, 0.9891, 0.7113], ["O", 0.3178, 0.1531, 0.8248], ["O", 0.8328, 0.0175, 0.4089], ["O", 0.5687, 0.315, 0.2411], ["O", 0.2163, 0.6961, 0.7454], ["O", 0.841, 0.8704, 0.856], ["P", 0.5934, 0.4305, 0.7998], ["O", 0.5414, 0.4801, 0.4312], ["O", 0.756, 0.8243, 0.749], ["O", 0.5086, 0.7218, 0.4321], ["O", 0.2297, 0.2242, 0.3516], ["O", 0.4587, 0.0691, 0.2131], ["P", 0.1834, 0.162, 0.5586], ["Ta", 0.0385, 0.4512, 0.414], ["O", 0.1306, 0.8783, 0.7621], ["O", 0.3879, 0.8514, 0.3678], ["O", 0.1587, 0.7783, 0.4858], ["O", 0.5034, 0.877, 0.7501], ["O", 0.2734, 0.0479, 0.6716], ["O", 0.9093, 0.6434, 0.5082], ["Ta", 0.4335, 0.0359, 0.3652], ["O", 0.2249, 0.3315, 0.8341], ["O", 0.7126, 0.0335, 0.8534], ["O", 0.6684, 0.2906, 0.6824], ["P", 0.3287, 0.0522, 0.6208], ["O", 0.0074, 0.7471, 0.6067], ["O", 0.0365, 0.3998, 0.8223], ["O", 0.135, 0.1345, 0.7813], ["O", 0.0162, 0.478, 0.3422], ["O", 0.9505, 0.4921, 0.5932], ["O", 0.7189, 0.475, 0.8311], ["O", 0.4952, 0.2839, 0.5033], ["O", 0.6035, 0.5256, 0.7564], ["O", 0.2248, 0.5925, 0.4147], ["O", 0.2721, 0.5682, 0.8391], ["O", 0.1314, 0.3954, 0.9095], ["P", 0.9952, 0.4712, 0.6465], ["O", 0.1255, 0.9009, 0.8662], ["Ta", 0.8767, 0.8776, 0.4055], ["Ta", 0.3758, 0.6825, 0.3697], ["O", 0.6391, 0.8031, 0.5801], ["O", 0.0868, 0.0962, 0.5169], ["Ta", 0.8915, 0.4435, 0.8358], ["O", 0.1167, 0.1752, 0.6105], ["O", 0.9514, 0.5427, 0.6856], ["O", 0.6135, 0.0585, 0.3918], ["O", 0.1103, 0.3306, 0.3953], ["O", 0.3978, 0.5985, 0.7456], ["O", 0.7685, 0.8031, 0.4716], ["O", 0.1461, 0.5227, 0.6535], ["O", 0.9984, 0.821, 0.4391], ["O", 0.3295, 0.8435, 0.8307], ["O", 0.5715, 0.2951, 0.7689], ["Ta", 0.6042, 0.7764, 0.495], ["P", 0.1632, 0.4238, 0.8553], ["P", 0.1855, 0.5027, 0.5285], ["O", 0.2456, 0.0688, 0.5756], ["O", 0.6906, 0.9742, 0.4939], ["Ta", 0.3107, 0.8379, 0.5335], ["Ta", 0.1516, 0.0524, 0.303], ["O", 0.7347, 0.652, 0.5991], ["O", 0.5148, 0.1345, 0.306], ["P", 0.0146, 0.7103, 0.4633], ["P", 0.496, 0.9965, 0.7273], ["P", 0.5857, 0.321, 0.6379], ["O", 0.3938, 0.0243, 0.5036], ["O", 0.0672, 0.6478, 0.2693], ["O", 0.6414, 0.1229, 0.7494], ["O", 0.0671, 0.4589, 0.4916], ["P", 0.6782, 0.2702, 0.7412], ["H", 0.0217, 0.1061, 0.2326], ["H", 0.5784, 0.3783, 0.2698], ["H", 0.0808, 0.803, 0.2655], ["H", 0.0849, 0.3612, 0.2685], ["H", 0.9675, 0.6231, 0.9175], ["H", 0.0349, 0.8857, 0.8724], ["H", 0.7415, 0.127, 0.8624], ["H", 0.7533, 0.2824, 0.9095]]}, "definitions": "The barrier for holes is the channel's valence edge less the insulator's, and that for electrons is the insulator's conduction edge less the channel's. By our own rule, the glass's valence edge passes over one filled level for every 20 anions, which in oxides usually puts it 0.2 to 0.7 eV under the highest, and with nitrogen can put it further. Its conduction edge passes over up to as many empty levels that are spread over fewer than ten atoms.", "run_times": ["r²SCAN and HSE06 on the channel in our DFT code, 2 runs (3 to 12 atoms): 24 to 45 s each on 16 vCPUs (AMD EPYC, Intel Xeon).", "melt, quench and vibrations of the glass with PET-MAD, 6 runs (105 atoms): 805 to 1,474 s each on 4 vCPUs (AMD EPYC, Intel Xeon).", "r²SCAN relaxation of the glass in our DFT code, 6 runs (105 atoms): 225 to 546 s each on 16 vCPUs (AMD EPYC, Intel Xeon).", "levels of the glass in our DFT code, once with HSE06 and twice with dielectric-dependent PBE0, 6 runs (105 atoms): 241 to 330 s each on 16 vCPUs (AMD EPYC).", "melt and quench of the film with PET-MAD, 16 runs (138 atoms): 1,509 to 2,746 s each on 4 vCPUs (AMD EPYC).", "relaxation of the sheet on the film with PET-MAD and D3, 16 runs (174 atoms): 357 to 805 s each on 4 vCPUs (AMD EPYC, Intel Xeon).", "r²SCAN+rVV10 relaxation of the stack in our DFT code, 16 runs (174 atoms): 94 to 498 s each on 16 vCPUs (AMD EPYC, Intel Xeon)."]}